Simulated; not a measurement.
{"formula": "Na3VO3S", "space_group": "R3c", "property": "infrared spectrum", "method": {"name": "r²SCAN, from the harmonic vibrations at Γ and the Born charges", "program": "dft", "known_error": "In our tests of r²SCAN on 200 measured infrared and Raman lines of 41 crystals, half of the frequencies were within 1.6% and nine in ten within 7%, soft ones worst, but no intensity was compared with a measurement."}, "notes": ["By symmetry, the optical modes are 7A1 + 15E, seen in both Raman and infrared spectra; and 8A2, seen in neither.", "Only a few kinds of bond are examined in naming a mode's motion, so it may also stretch others.", "The lines are at their harmonic, transverse frequencies. Stability away from Γ wasn't calculated. Intensities are areas, averaged over directions and for a mole of the formula as it's written. A relative one has the largest as 100, and is null where symmetry forbids the line. Brackets give the direction of the field that is absorbed. Only the main shares of the kinetic energy are given.", "The remaining notes are on the crystal's structure and ground state.", "In a chromate or an alkali metal's vanadate, the gap in r²SCAN can be too wide, as four were by 15 to 23% in our tests."], "values": {"infrared_active_lines": 22, "strongest_line_cm-1": 851, "its_intensity_km_per_mol": 1567, "total_intensity_km_per_mol": 3119, "highest_polar_longitudinal_frequency_cm-1": 914, "lines": [{"frequency_cm-1": 89, "symmetry": "A2", "relative_intensity": null, "raman_active": false, "kinetic_energy": "V 31%, O 28%, Na 24%"}, {"frequency_cm-1": 97, "symmetry": "A1 (∥ c)", "relative_intensity": 0, "raman_active": true, "kinetic_energy": "O 70%, Na 27%", "motion": "turns VO₃ groups"}, {"frequency_cm-1": 101, "symmetry": "E (⊥ c)", "relative_intensity": 0, "raman_active": true, "kinetic_energy": "Na 66%, O 15%"}, {"frequency_cm-1": 115, "symmetry": "E (⊥ c)", "relative_intensity": 0, "raman_active": true, "kinetic_energy": "S 42%, Na 23%, V 20%"}, {"frequency_cm-1": 128, "symmetry": "A1 (∥ c)", "relative_intensity": 2, "raman_active": true, "kinetic_energy": "Na 88%"}, {"frequency_cm-1": 148, "symmetry": "E (⊥ c)", "relative_intensity": 0, "raman_active": true, "kinetic_energy": "Na 61%, O 19%"}, {"frequency_cm-1": 154, "symmetry": "A2", "relative_intensity": null, "raman_active": false, "kinetic_energy": "Na 47%, O 39%"}, {"frequency_cm-1": 156, "symmetry": "E (⊥ c)", "relative_intensity": 0, "raman_active": true, "kinetic_energy": "Na 75%"}, {"frequency_cm-1": 161, "symmetry": "E (⊥ c)", "relative_intensity": 7, "raman_active": true, "kinetic_energy": "Na 52%, O 19%"}, {"frequency_cm-1": 163, "symmetry": "A1 (∥ c)", "relative_intensity": 0, "raman_active": true, "kinetic_energy": "Na 71%, O 23%"}, {"frequency_cm-1": 171, "symmetry": "E (⊥ c)", "relative_intensity": 9, "raman_active": true, "kinetic_energy": "S 60%, Na 26%"}, {"frequency_cm-1": 181, "symmetry": "A2", "relative_intensity": null, "raman_active": false, "kinetic_energy": "Na 57%, O 40%"}, {"frequency_cm-1": 200, "symmetry": "E (⊥ c)", "relative_intensity": 5, "raman_active": true, "kinetic_energy": "Na 95%"}, {"frequency_cm-1": 208, "symmetry": "E (⊥ c)", "relative_intensity": 9, "raman_active": true, "kinetic_energy": "Na 77%"}, {"frequency_cm-1": 208, "symmetry": "A2", "relative_intensity": null, "raman_active": false, "kinetic_energy": "Na 83%"}, {"frequency_cm-1": 214, "symmetry": "A1 (∥ c)", "relative_intensity": 7, "raman_active": true, "kinetic_energy": "Na 74%"}, {"frequency_cm-1": 223, "symmetry": "A2", "relative_intensity": null, "raman_active": false, "kinetic_energy": "Na 84%"}, {"frequency_cm-1": 231, "symmetry": "E (⊥ c)", "relative_intensity": 5, "raman_active": true, "kinetic_energy": "Na 77%, O 17%"}, {"frequency_cm-1": 306, "symmetry": "E (⊥ c)", "relative_intensity": 0, "raman_active": true, "kinetic_energy": "O 66%", "motion": "turns VO₃ groups"}, {"frequency_cm-1": 310, "symmetry": "E (⊥ c)", "relative_intensity": 0, "raman_active": true, "kinetic_energy": "O 83%", "motion": "turns VO₃ groups"}, {"frequency_cm-1": 343, "symmetry": "A2", "relative_intensity": null, "raman_active": false, "kinetic_energy": "O 68%, S 29%"}, {"frequency_cm-1": 356, "symmetry": "A1 (∥ c)", "relative_intensity": 1, "raman_active": true, "kinetic_energy": "O 63%, S 32%"}, {"frequency_cm-1": 364, "symmetry": "E (⊥ c)", "relative_intensity": 0, "raman_active": true, "kinetic_energy": "O 83%", "motion": "bends VO₃ groups"}, {"frequency_cm-1": 371, "symmetry": "E (⊥ c)", "relative_intensity": 0, "raman_active": true, "kinetic_energy": "O 89%", "motion": "bends VO₃ groups"}, {"frequency_cm-1": 452, "symmetry": "A1 (∥ c)", "relative_intensity": 23, "raman_active": true, "kinetic_energy": "V 48%, S 34%, O 17%", "motion": "bends VO₃ groups"}, {"frequency_cm-1": 472, "symmetry": "A2", "relative_intensity": null, "raman_active": false, "kinetic_energy": "V 44%, S 36%, O 19%", "motion": "bends VO₃ groups"}, {"frequency_cm-1": 847, "symmetry": "A1 (∥ c)", "relative_intensity": 28, "raman_active": true, "kinetic_energy": "O 92%", "motion": "stretches V–O symmetrically"}, {"frequency_cm-1": 851, "symmetry": "E (⊥ c)", "relative_intensity": 100, "raman_active": true, "kinetic_energy": "O 65%, V 34%", "motion": "stretches V–O antisymmetrically"}, {"frequency_cm-1": 857, "symmetry": "A2", "relative_intensity": null, "raman_active": false, "kinetic_energy": "O 91%", "motion": "stretches V–O symmetrically"}, {"frequency_cm-1": 885, "symmetry": "E (⊥ c)", "relative_intensity": 0, "raman_active": true, "kinetic_energy": "O 65%, V 34%", "motion": "stretches V–O antisymmetrically"}]}, "structure": {"cell": {"a": 8.51, "c": 12.164}, "sites": [["Na", "18b", -0.0003, 0.309, 0], ["V", "6a", 0, 0, 0.2176], ["O", "18b", 0.0002, 0.1888, 0.1742], ["S", "6a", 0, 0, 0.4009]], "relaxed_in": "r²SCAN", "starting_structure": "a calculated one from the Materials Project"}, "ground_state": {"method": "r²SCAN", "program": "dft", "energy_above_hull_meV_per_atom": 0, "magnetic_order": "none"}, "notes_on_the_results": {"notes": ["The Born charges, as means over directions and each element's atoms, are 1.11 for Na, 2.87 for V, −1.57 for O and −1.48 for S. A line's dipole needn't follow from the mean Born charges, since their principal values run from −3.00 to −0.80 for O and from −2.35 to −1.04 for S."]}, "run_times": {"this_property": ["r²SCAN DFPT Γ-point phonons, permittivity and Born charges with their ground state (16 atoms, 50 k-points, further k-points of its own for the field's response): 32 s on 16 vCPUs (AMD EPYC)."]}}